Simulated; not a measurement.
{"formula": "CdTe", "crystal": "CdTe", "space_group": "F-43m", "property": "how much a point defect lowers the lattice thermal conductivity", "of": {"defect": "Zn on Cd's site", "site": "4a (0, 0, 0)", "charge": 0, "unpaired_electrons": 0, "guest's_distance_from_that_site_in_r²SCAN_Å": 0.01, "masses_amu": {"Zn": 65.4, "Cd": 112.4}, "1e20_per_cm3_as_percent_of_the_atoms": 0.35}, "series": ["Defects on Cd's site in CdTe, at a charge of 0, as scatterers of heat", "Zn on Cd's site in CdTe, at each charge, as a scatterer of heat", "Zn on Cd's site in different crystals, at a charge of 0, as a scatterer of heat"], "method": {"programs": "VASP 6.6.1 for the forces, phono3py 4.13 for three-phonon scattering and the Boltzmann equation, FourPhonon 1.3 for four-phonon scattering, and our own scripts for the sum over the three lowest branches, isotope scattering (by Tamura's formula), relaxations, force constants and T-matrix", "steps": ["The defect was relaxed in r²SCAN from only 3 starting structures, which ended within 0.01 eV of each other, and the lowest was kept, so a lower structure may have been missed. Its charge and spin were chosen, and we haven't checked that this charge is the stable one at any Fermi level.", "It was relaxed in r²SCAN in supercells of 64 and 216 sites, and from r²SCAN's structure in HSE06 and in PBEsol in 64, each at that method's own lattice constants. Since one k-point can distort a defect in the small supercell, r²SCAN relaxed it there with 4 symmetric ones, and the force that one alone then leaves was taken out of the other two methods' relaxations. Its distances and stretching constants are given for the large supercell in r²SCAN, and for the small one in the other two.", "In each of those, force constants were calculated for the guest and its first neighbours, and for any far-moved or spin-bearing atoms and their neighbours, by moves of ±0.02 Å, with symmetry used for equivalent atoms. In r²SCAN's small supercell that was done for the nearest 17 atoms, out to about the second neighbours, and every method takes the outer ones' part from there. HSE06 and PBEsol take the change from the small supercell to the large one from r²SCAN. Further out, to about 13 Å, the change in the force constants comes from the defect's strain and the pure crystal's third-order constants.", "Each phonon's rate of scattering is the T-matrix's, which holds to all orders for one defect in an endless crystal (after Mingo and others, 2010). It's averaged over the defect's orientations, multiplied by the concentration, and added to the phonon's other rates. A rate that is given for a frequency is a weighted mean over the phonons within about 12% of it, each scaled to it as the fourth power (or within about 20% and as the square, for the pure crystal's). So near a sharp resonance it can be far from the rate at that very frequency. Mass and bonds interfere, so their separate parts don't add up to the whole. A resonance here is a frequency at which one scattering channel's phase shift rises through an odd multiple of π/2, where that channel scatters as strongly as it can. It may be sharp or very broad, and is counted only if the shift goes on by at least 0.1π before it falls back. The shifts are found with the crystal's spectrum smoothed over about 0.2% of its highest frequency, so a resonance that needs a sharper feature of that spectrum, such as a flat band's edge, isn't counted. In 200 tests on coarser grids of frequencies and wavevectors, 96% gave the same result within 3%. In the others the lowest resonance moved by up to 60%, or was found on only one grid.", "The pure crystal was relaxed in each method, at 0 K and with no thermal expansion. HSE06's was relaxed in r²SCAN with the hybrid's change in the forces and stress added, as found in a supercell of 64 atoms.", "Its harmonic force constants come from moving each atom by ±0.02 Å, in r²SCAN in a supercell of 216 atoms. HSE06's and PBEsol's are those, plus the method's own difference from r²SCAN in 64 atoms. Each supercell has one k-point, away from Γ, and a cutoff of 420 eV. The dipoles' long-range part has VASP's Born charges in PBEsol, and the electronic permittivity in r²SCAN from our DFT code. It's multiplied by 0.98 in HSE06 and 0.83 in PBEsol, as fitted to their distant force constants.", "Its third- and fourth-order constants were fitted to the forces in small, randomly shaken supercells, in r²SCAN and in PBEsol. HSE06 has no fit of its own. It takes r²SCAN's, with the third order multiplied by 1.01, the ratio of the two methods' cubic forces in one shaken supercell.", "The conductivity is the lattice's alone, with three-phonon, four-phonon and natural isotope scattering, and is a mean over directions unless one is named. Relaxation times were summed over a mesh of 29,791 wavevectors, except in the three lowest branches, which our own script summed over 6,000 distinct ones that crowd towards Γ. There the three- and four-phonon rates are interpolated, with the three-phonon ones near Γ calculated on meshes two and four times as fine. For longer waves than were calculated, both are taken to fall as the square of the frequency. What the full solution of the Boltzmann equation adds to the relaxation times' result was taken from a mesh of 9,261 wavevectors, and the tunnelling between branches was added."], "known_error": "This method missed our pass mark against measurements at 300 K. For 11 impurities that give few free carriers, r²SCAN's added thermal resistivity is typically off by a factor of 1.6, either way, where the mark was 1.5. The worst three are off by 2.5 to 3, and the conductivity itself typically by 22%. Of 21 pairs of their samples that differ clearly, 15 are in the right order. A twelfth impurity gave no result. The change in the force constants is cut off beyond the nearest atoms, in every method alike. Against r²SCAN's own forces for a frozen sound wave, on ten dopants, that put the bonds' part of the scattering off by about 10% in the middle of the acoustic band, and by a typical factor of 1.5 (2.7 at worst) at the lowest frequencies tested, either way. Against published calculations of 12 defects, r²SCAN's added resistivity is within 40% for nine. For three shallow dopants it's about two to four times smaller than theirs, which we haven't explained."}, "results": {"r²SCAN": {"mean_conductivity_at_300_K_W_per_m_K": {"pure": 6.35, "1e17 per cm³": 6.34, "1e18 per cm³": 6.34, "1e19 per cm³": 6.28, "1e20 per cm³": 5.81, "1e21 per cm³": 4.16}, "defects_per_cm3_that_lower_it_by": {"a tenth": 1.3e+20, "half": "over 1e21"}, "with_1e20_defects_per_cm3": {"fall_at_300_K_percent": 8.4, "added_thermal_resistivity_at_300_K_m_K_per_kW": 14, "conductivity_at_300_K_with_part_of_the_scattering_W_per_m_K": {"the change of mass alone": 6.12, "the change of the bonds alone": 6.03}, "other_conductivities_W_per_m_K": {"at 200 K": {"pure": 10.6, "with_defects": 9.22}, "at 400 K": {"pure": 4.39, "with_defects": 4.13}, "at 600 K": {"pure": 2.54, "with_defects": 2.46}, "with boundaries that limit free paths to 20 nm, at 300 K": {"pure": 1.38, "with_defects": 1.3}, "with boundaries that limit free paths to 100 nm, at 300 K": {"pure": 2.65, "with_defects": 2.44}, "with boundaries that limit free paths to 1000 nm, at 300 K": {"pure": 4.66, "with_defects": 4.23}}, "below_which_half_of_the_heat_is_carried_by_relaxation_times_at_300_K": {"frequency_THz": {"pure": 0.71}, "free_path_nm": {"pure": 190}}, "mean_scattering_rates_of_phonons_at_300_K_per_ns": {"0.5 THz": {"by_the_defects": 0.14, "by_their_mass_alone": 0.034, "by_their_bonds_alone": 0.099, "in_the_pure_crystal": 6.1}, "1 THz": {"by_the_defects": 8.9, "by_their_mass_alone": 2.4, "by_their_bonds_alone": 7.0, "in_the_pure_crystal": 78}, "1.5 THz": {"by_the_defects": 35, "by_their_mass_alone": 13, "in_the_pure_crystal": 140}}}, "lowest_resonance": {"frequency_THz": 1.6}, "the_guest's_neighbours": [{"to": "4 Te", "distance_Å": 2.68, "stretching_constant_eV_per_Å2": 2.8}], "Cd's_neighbours_in_the_pure_crystal": [{"to": "4 Te", "distance_Å": 2.84, "stretching_constant_eV_per_Å2": 3.1}], "principal_stiffnesses_against_moving_that_atom_alone_eV_per_Å2": {"Zn": [4.4, 4.4, 4.4], "Cd in the pure crystal": [4.5, 4.5, 4.5]}}, "HSE06": {"mean_conductivity_at_300_K_W_per_m_K": {"pure": 6.84, "1e17 per cm³": 6.84, "1e18 per cm³": 6.84, "1e19 per cm³": 6.77, "1e20 per cm³": 6.33, "1e21 per cm³": 4.63}, "defects_per_cm3_that_lower_it_by": {"a tenth": 1.4e+20, "half": "over 1e21"}, "with_1e20_defects_per_cm3": {"fall_at_300_K_percent": 7.5, "added_thermal_resistivity_at_300_K_m_K_per_kW": 12, "conductivity_at_300_K_with_part_of_the_scattering_W_per_m_K": {"the change of mass alone": 6.61, "the change of the bonds alone": 6.6}, "other_conductivities_W_per_m_K": {"at 200 K": {"pure": 11.2, "with_defects": 9.95}, "at 400 K": {"pure": 4.78, "with_defects": 4.52}, "at 600 K": {"pure": 2.85, "with_defects": 2.76}, "with boundaries that limit free paths to 20 nm, at 300 K": {"pure": 1.46, "with_defects": 1.38}, "with boundaries that limit free paths to 100 nm, at 300 K": {"pure": 2.85, "with_defects": 2.63}, "with boundaries that limit free paths to 1000 nm, at 300 K": {"pure": 5.04, "with_defects": 4.61}}, "below_which_half_of_the_heat_is_carried_by_relaxation_times_at_300_K": {"frequency_THz": {"pure": 0.74}, "free_path_nm": {"pure": 200}}, "mean_scattering_rates_of_phonons_at_300_K_per_ns": {"0.5 THz": {"by_the_defects": 0.1, "by_their_mass_alone": 0.03, "by_their_bonds_alone": 0.061, "in_the_pure_crystal": 5.7}, "1 THz": {"by_the_defects": 5.3, "by_their_mass_alone": 1.6, "by_their_bonds_alone": 3.5, "in_the_pure_crystal": 61}, "1.5 THz": {"by_the_defects": 29, "by_their_mass_alone": 9.9, "by_their_bonds_alone": 11, "in_the_pure_crystal": 120}}}, "lowest_resonance": {"frequency_THz": 1.7}, "the_guest's_neighbours": [{"to": "4 Te", "distance_Å": 2.7, "stretching_constant_eV_per_Å2": 2.6}], "Cd's_neighbours_in_the_pure_crystal": [{"to": "4 Te", "distance_Å": 2.84, "stretching_constant_eV_per_Å2": 3.1}], "principal_stiffnesses_against_moving_that_atom_alone_eV_per_Å2": {"Zn": [4.3, 4.4, 4.4], "Cd in the pure crystal": [4.5, 4.5, 4.5]}}, "PBEsol": {"mean_conductivity_at_300_K_W_per_m_K": {"pure": 6.41, "1e17 per cm³": 6.41, "1e18 per cm³": 6.4, "1e19 per cm³": 6.34, "1e20 per cm³": 5.88, "1e21 per cm³": 4.26}, "defects_per_cm3_that_lower_it_by": {"a tenth": 1.3e+20, "half": "over 1e21"}, "with_1e20_defects_per_cm3": {"fall_at_300_K_percent": 8.3, "added_thermal_resistivity_at_300_K_m_K_per_kW": 14, "conductivity_at_300_K_with_part_of_the_scattering_W_per_m_K": {"the change of mass alone": 6.17, "the change of the bonds alone": 6.11}, "other_conductivities_W_per_m_K": {"at 200 K": {"pure": 10.9, "with_defects": 9.48}, "at 400 K": {"pure": 4.38, "with_defects": 4.12}, "at 600 K": {"pure": 2.5, "with_defects": 2.42}, "with boundaries that limit free paths to 20 nm, at 300 K": {"pure": 1.38, "with_defects": 1.31}, "with boundaries that limit free paths to 100 nm, at 300 K": {"pure": 2.62, "with_defects": 2.43}, "with boundaries that limit free paths to 1000 nm, at 300 K": {"pure": 4.65, "with_defects": 4.22}}, "below_which_half_of_the_heat_is_carried_by_relaxation_times_at_300_K": {"frequency_THz": {"pure": 0.7}, "free_path_nm": {"pure": 200}}, "mean_scattering_rates_of_phonons_at_300_K_per_ns": {"0.5 THz": {"by_the_defects": 0.14, "by_their_mass_alone": 0.035, "by_their_bonds_alone": 0.092, "in_the_pure_crystal": 6.4}, "1 THz": {"by_the_defects": 9.4, "by_their_mass_alone": 2.8, "by_their_bonds_alone": 7.4, "in_the_pure_crystal": 75}, "1.5 THz": {"by_the_defects": 33, "by_their_mass_alone": 13, "in_the_pure_crystal": 160}}}, "lowest_resonance": {"frequency_THz": 1.6}, "the_guest's_neighbours": [{"to": "4 Te", "distance_Å": 2.66, "stretching_constant_eV_per_Å2": 3.0}], "Cd's_neighbours_in_the_pure_crystal": [{"to": "4 Te", "distance_Å": 2.81, "stretching_constant_eV_per_Å2": 3.4}], "principal_stiffnesses_against_moving_that_atom_alone_eV_per_Å2": {"Zn": [4.6, 4.7, 4.7], "Cd in the pure crystal": [4.8, 4.8, 4.8]}}}, "structure": {"host": {"cell_in_Å": {"r²SCAN": {"a": 6.561}, "HSE06": {"a": 6.56}, "PBEsol": {"a": 6.495}}, "sites_in_r²SCAN": [["Cd", "4a", 0.0, 0.0, 0.0], ["Te", "4c", 0.25, 0.25, 0.25]], "starting_structure": "a measured one from the Crystallography Open Database"}, "the_guest's_place_in_r²SCAN_as_fractions_of_the_cell": [0.0, 0.0, 0.001], "nearby_atoms_in_r²SCAN_in_Å_from_the_guest_with_x_along_a_and_y_in_the_plane_of_a_and_b": [["Zn", 0.0, 0.0, 0.0], ["Te", 1.55, 1.55, 1.54], ["Te", -1.55, -1.55, 1.54], ["Te", -1.55, 1.55, -1.55], ["Te", 1.55, -1.55, -1.55], ["Cd", -3.24, -3.24, 0.0], ["Cd", 0.0, -3.24, 3.24], ["Cd", -3.24, 0.0, 3.24], ["Cd", 0.0, 3.24, 3.24], ["Cd", 3.24, 3.24, 0.0], ["Cd", -3.24, 0.0, -3.25], ["Cd", 0.0, 3.24, -3.25], ["Cd", 3.25, 0.0, 3.24], ["Cd", 3.25, -3.24, -0.01], ["Cd", 0.0, -3.24, -3.25], ["Cd", 3.24, 0.0, -3.25], ["Cd", -3.24, 3.24, -0.01]]}, "notes": {"on all the methods": ["These values are for this defect alone, spread at random, with no clusters or precipitates. The higher concentrations may be far more than the crystal can dissolve.", "In r²SCAN the defect has less symmetry in the small supercell than in the large one. So where HSE06 and PBEsol split neighbours or stiffnesses that are alike in r²SCAN, that's probably their small supercell's doing.", "Spin–orbit coupling is left out.", "In r²SCAN, the added resistivity at 1e20 per cm³ changes by 0.29% without the finest mesh of wavevectors, by relaxation times, and by 4.6% if the second neighbours' own force constants come from the strain alone.", "The pure crystal's own force constants and scattering rates were calculated once beforehand, in 563 core-hours, which the runs below leave out."]}, "run_times": ["r²SCAN relaxation in VASP, 8 runs (64 to 216 atoms): 552 to 13,648 s each on 32 vCPUs (AMD EPYC, Intel Xeon).", "r²SCAN relaxation in VASP (64 atoms): 746 s on 16 vCPUs (AMD EPYC).", "r²SCAN force constants in VASP, 4 runs (64 atoms): 608 to 1,001 s each on 16 vCPUs (AMD EPYC, Intel Xeon).", "the change in the force constants, and the supercell's stability, 4 runs: 1 to 2 s each on 4 vCPUs (AMD EPYC, Intel Xeon).", "r²SCAN force constants in VASP, 2 runs (216 atoms): 7,572 to 11,694 s each on 32 vCPUs (AMD EPYC).", "the T-matrix, and the Boltzmann equation in phono3py, 3 runs: 303 to 427 s each on 16 vCPUs (AMD EPYC).", "the scattering's phase shifts, for any resonances, 3 runs: 77 to 98 s each on 16 vCPUs (AMD EPYC, Intel Xeon).", "HSE06 relaxation in VASP (64 atoms): 1,336 s on 32 vCPUs (AMD EPYC).", "HSE06 force constants in VASP, 2 runs (64 atoms): 2,187 to 3,009 s each on 32 vCPUs (AMD EPYC).", "PBEsol relaxation in VASP (64 atoms): 264 s on 16 vCPUs (AMD EPYC).", "PBEsol force constants in VASP (64 atoms): 858 s on 16 vCPUs (AMD EPYC)."]}